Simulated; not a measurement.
{"formula": "C12H12CuN8", "space_group": "P-1", "property": "orbital make-up of the electronic states", "method": {"name": "r²SCAN+rVV10, with Löwdin's projections of the states", "program": "our DFT code", "known_error": "In our tests on 61 crystals, our DFT code and VASP agreed within 0.05 eV on a centre and 1 point on a share nine times in ten, but another choice of orbitals often changes a share by 10 to 60% of itself, and typically moves a centre by 0.1 eV, or by 0.3 for an early metal's d and 0.7 for a metal's p."}, "notes": ["Our DFT code projects the states on free atoms' orbitals, made orthogonal by Löwdin's method, and our own script averages over energy, so counts and shares are approximate.", "A shell's centre is the mean energy of the middle 80% of its filled states, over all its element's atoms, and its marks are the means around their 10% and 90% points. Its count includes its share of the bonds, so a formally empty shell has one too.", "What a shell has below the lowest energy that is counted, as in the 2s bands of N, O and F, is left out, so its count can be short.", "Energies are from the valence-band top, and states are counted down to −12 eV. A shell may have gaps between its marks, so its centre is a mean and needn't be a level. Weight in a distant band can pull a mark far out, and the centre too.", "The shares of the highest filled and the lowest empty state are means over any states that are degenerate with them. Those within 0.3 eV can differ, since a flatter band nearby can outweigh that state.", "The rest of the states lies in shells that aren't named, such as most elements' outer s, or in no orbital, as between the atoms. Most metals' empty p shells aren't projected on, so their neighbours' counts and shares take in part of that weight.", "The remaining notes are on the crystal's structure and ground state.", "r²SCAN makes azides too stable beside N₂. So an azide can seem stable though the real one would release energy by giving off N₂.", "Without a U, the gap in r²SCAN+rVV10 of a compound with moments on an open d shell can be several times too narrow.", "r²SCAN+rVV10 can choose the wrong magnetic order, or give one to a crystal that really has none."], "caution": "The crystal's structure or ground state is in some doubt; see the notes after the results.", "structure": {"cell": {"a": 7.659, "b": 9.039, "c": 10.804, "alpha": 112.94, "beta": 104.31, "gamma": 99.63}, "sites": [["Cu", "2i", 0.212, -0.007, 0.0931], ["C", "2i", 0.0553, 0.3074, 0.9318], ["C", "2i", 0.0577, 0.7922, 0.3558], ["C", "2i", 0.0732, 0.3653, 0.7355], ["C", "2i", 0.1319, 0.4135, 0.8819], ["C", "2i", 0.1297, 0.8909, 0.2982], ["C", "2i", 0.1432, 0.4803, 0.6782], ["C", "2i", 0.2779, 0.0526, 0.3846], ["C", "2i", 0.3482, 0.1327, 0.5336], ["C", "2i", 0.4304, 0.6215, 0.2356], ["C", "2i", 0.4328, 0.6558, 0.4775], ["C", "2i", 0.4887, 0.2594, 0.3751], ["C", "2i", 0.4936, 0.2835, 0.6053], ["N", "2i", 0.0516, 0.8544, 0.8885], ["N", "2i", 0.0748, 0.8401, 0.1558], ["N", "2i", 0.101, 0.8647, 0.7947], ["N", "2i", 0.1411, 0.8702, 0.6998], ["N", "2i", 0.3452, 0.1184, 0.3073], ["N", "2i", 0.349, 0.1745, 0.0641], ["N", "2i", 0.4418, 0.8444, 0.0643], ["N", "2i", 0.4538, 0.1597, -0.002], ["H", "2i", 0.0293, 0.523, 0.6334], ["H", "2i", 0.0945, 0.3396, 0.0445], ["H", "2i", 0.1054, 0.8341, 0.4704], ["H", "2i", 0.1935, 0.4154, 0.5915], ["H", "2i", 0.2335, 0.5351, 0.9565], ["H", "2i", 0.255, 0.5914, 0.7627], ["H", "2i", 0.29, 0.0794, 0.5942], ["H", "2i", 0.2916, 0.6356, 0.1949], ["H", "2i", 0.3174, 0.5405, 0.4267], ["H", "2i", 0.4116, 0.487, 0.2004], ["H", "2i", 0.4626, 0.6958, 0.6933], ["H", "2i", 0.4795, 0.3313, 0.8127]], "relaxed_in": "r²SCAN+rVV10", "starting_structure": "a measured one from the Crystallography Open Database"}, "values": {"filled_shells": {"Cu 3d": {"electrons_per_atom": 9.3, "centre_eV": -2.32, "lower_mark_eV": -4.7, "upper_mark_eV": -0.8}, "C 2p": {"electrons_per_atom": 2.7, "centre_eV": -5.86, "lower_mark_eV": -9.7, "upper_mark_eV": -2.6}, "N 2p": {"electrons_per_atom": 3.3, "centre_eV": -5.04, "lower_mark_eV": -8.2, "upper_mark_eV": -0.7}, "H 1s": {"electrons_per_atom": 0.7, "centre_eV": -6.34, "lower_mark_eV": -10.0, "upper_mark_eV": -4.0}}, "shares_within_0.3_eV_of_the_valence_band_top_percent": {"N 2p": 64, "Cu 3d": 28, "C 2p": 2, "the rest": 5}, "shares_within_0.3_eV_of_the_conduction_band_bottom_percent": {"Cu 3d": 49, "N 2p": 39, "C 2p": 3, "H 1s": 1, "the rest": 8}, "shares_of_the_highest_filled_state_percent": {"N 2p": 63, "Cu 3d": 32, "C 2p": 1, "the rest": 3}, "shares_of_the_lowest_empty_state_percent": {"Cu 3d": 50, "N 2p": 38, "C 2p": 2, "H 1s": 1, "the rest": 9}, "other_spins_edge_below_the_valence_band_top_eV": 0.0, "other_spins_edge_above_the_conduction_band_bottom_eV": 0.34, "top_and_bottom_have_opposite_spins": false}, "ground_state": {"method": "r²SCAN+rVV10", "program": "our DFT code", "energy_above_hull_meV_per_atom": 274, "magnetic_order": "ferromagnetic", "kind_of_order_is_decided_in_this_method": false}, "notes_on_the_results": {"notes": ["The remaining notes are on the crystal's structure and ground state.", "Its volume ends 7% smaller than in the measured structure from which it began. The calculation leaves out thermal and zero-point expansion.", "The magnetic order is undecided, since the lowest states are too close to rank with confidence."]}, "run_times": {"this_property": ["Our DFT code, r²SCAN+rVV10 single point with density of states (66 atoms, 48 k-points, 336-point k-mesh for the density of states, spin-polarised): 10 min on 16 vCPUs (Intel Xeon)."]}}